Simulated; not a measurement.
{"formula": "Zr3Co3Ga", "space_group": "Cmcm", "property": "plasma frequency and Fermi velocity", "method": {"name": "r²SCAN", "program": "The DFT code and BoltzTraP2 26.3.1", "known_error": "In our tests on 28 metals, its plasma frequencies missed the measured ones by 13% in the median and were mostly too high, most of all in the magnets Fe and FeSn, at 1.7 and 2.6 times the measured."}, "notes": ["BoltzTraP2 interpolated the bands from 430 irreducible k-points. The sums over the Fermi surface are at 300 K, without spin–orbit coupling. The plasma frequency is Drude's, unscreened. All electrons are taken to have one mean free path λ, which isn't calculated. Correlations that make electrons heavier are left out.", "The remaining notes are on the crystal's structure and ground state.", "r²SCAN puts the magnetic metals Cr, Fe and Co too low in energy beside many of their compounds, so one that has been made can seem unstable, most of all where that element is among its competing phases."], "values": {"plasma_frequency_eV": 3.33, "rms_fermi_velocity_1e5_m_per_s": 3.19, "resistivity_times_mean_free_path_1e-16_ohm_m2": 15.6, "lowest_plasma_frequency_eV": 2.39, "highest_plasma_frequency_eV": 4.63, "resistivity_times_mean_free_path_along_best_axis_1e-16_ohm_m2": 9.29, "resistivity_times_mean_free_path_along_worst_axis_1e-16_ohm_m2": 26.0}, "structure": {"cell": {"a": 4.003, "b": 9.091, "c": 12.198}, "sites": [["Zr", "4c", 0, 0.0121, 0.25], ["Zr", "8f", 0, 0.298, 0.1052], ["Co", "4c", 0, 0.74, 0.25], ["Co", "8f", 0, 0.4092, 0.5935], ["Ga", "4a", 0, 0, 0]], "relaxed_in": "r²SCAN", "starting_structure": "a calculated one from the Alexandria database"}, "ground_state": {"method": "r²SCAN", "program": "dft", "energy_above_hull_meV_per_atom": 86, "magnetic_order": "none"}, "notes_on_the_results": {"notes": ["The plasma frequency is 4.63 eV along a, 2.49 along b and 2.39 along c, with a root mean square of 3.33. On their own k-mesh, these sums have 0.66 states per eV and atom at the Fermi level.", "The resistivity times λ is 9.29 × 10⁻¹⁶ Ω m² along a, 21.7 along c and 26.0 along b, with a harmonic mean of 15.6."]}, "run_times": {"this_property": ["r²SCAN single point with band energies, 5 runs (14 atoms, 240 k-points): from 13 s (bands at 68 k-points) to 34 s (bands at 320 k-points) on 16 vCPUs (AMD EPYC), summing to 2.1 min.", "BoltzTraP2, band interpolation and Boltzmann transport, 3 runs (14 atoms, 10 bands): from 6 s (68 irreducible k-points) to 10 s (186 irreducible k-points) on 4 vCPUs (Intel Xeon), summing to 24 s.", "Together these used 35 vCPU-minutes."]}}